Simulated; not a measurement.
{"formula": "Cs2Y2Bi2S", "space_group": "I4/mmm", "property": "optical response and colour of a metal", "method": {"name": "r²SCAN+rVV10", "program": "dft", "known_error": "In our tests on 21 metals, its reflectance near 633 nm missed the measured one by 4 percentage points in the median, but by 19 to 28 in copper, TiN and AuAl₂, and in an earlier test by 38 in VN."}, "notes": ["The spectrum is that of independent particles, without local fields or spin–orbit coupling. The free electrons' damping isn't calculated, but taken as 0.1 eV. The transitions between bands are smeared by 0.1 eV, and their lifetimes, which would smooth peaks and dips, are left out.", "A reflectance is a flat surface's at normal incidence, and the colour is that of its mirror reflection in daylight. They and ε are means over polarisations. The film is free-standing and has that mean ε, and the sunlight is AM1.5G. The sphere is far smaller than the wavelength, and a value for a range is a mean over photon energy. The dip is the lowest clear local minimum from 390 to 750 nm, and its place is only rough."], "caution": "Some of these results are doubtful; see the notes after them.", "values": {"unscreened_plasma_energy_of_free_electrons_eV": null, "polarisation_of_plasmon_and_onset": "none, as they are those of the mean ε", "lowest_plasmon_eV": null, "interband_onset_eV": null, "reflectance_percent": {"450 nm": 31, "550 nm": 30, "633 nm": 30, "650 nm": 31}, "permittivity_at_633_nm": {"ε1": 7.4, "ε2": 6.9}, "dip_in_reflectance": {"wavelength_nm": 430, "reflectance_percent": 29}, "interband_ε2": {"0.5 eV": 1.7, "0.75 eV": 2.9, "1 eV": 2.8, "1.25 eV": 3.0, "1.5 eV": 5.9, "2 eV": 6.8, "3 eV": 7.4, "5 eV": 5.3}, "colour_CIELAB": {"L*": 62, "a*": -1, "b*": -2, "C*": 2}, "sunlight_absorbed_by_an_opaque_piece_percent": 69, "daylight_through_a_10_nm_film_percent": 49, "width_of_hyperbolic_range_eV": 0.0, "absorption_of_a_small_sphere_in_water_um2_per_um3": {"400 to 700 nm": 12, "700 to 1350 nm": 3.1}, "mean_interband_ε2_from_800_to_2500_nm": 3.2}, "structure": {"cell": {"a": 5.274, "c": 19.45}, "sites": [["Cs", "4e", 0, 0, 0.1828], ["Y", "4c", 0, 0.5, 0], ["Bi", "4e", 0, 0, 0.3949], ["S", "2a", 0, 0, 0]], "relaxed_in": "r²SCAN+rVV10", "starting_structure": "a guess, made by putting other elements into another crystal's structure, and relaxing or resizing it with learned potentials"}, "ground_state": {"method": "r²SCAN+rVV10", "program": "dft", "energy_above_hull_meV_per_atom": 0, "magnetic_order": "none"}, "notes_on_the_results": {"notes": ["In this method it is a semimetal, whose few free carriers depend on how the Fermi level is smeared. Their plasma energy comes out about 1.2 eV (1.3 across c and 0.7 along c), which is too rough to count as a value, and the plasmon gets none either.", "Up to 8 eV, the mean ε₂ of the transitions between bands has 5 peaks, of which the lowest in energy and the most prominent are 8.1 at 1.8 eV, 9.5 at 2.6 eV, 9.2 at 3.6 eV and 9.0 at 4.2 eV. It is already over 1 at 0.3 eV, the lowest energy that is looked at, so no onset is given.", "At 633 nm, depending on the polarisation, it reflects 31% across c and 29% along c, a contrast of 3 points by the unrounded values.", "Between 0.5 and 5 eV, a small sphere of it in water absorbs with its most prominent peak at 3.88 eV, where its cross-section for each volume is 43 μm² per μm³ and ε is 0.27 + 5.6i for the polarisation that absorbs most. By 5 eV that cross-section has risen further, to 75. The sphere's plasmon needs ε₁ near −3.5 and a small ε₂.", "From 5.95 eV to 6.95 eV, ε₁ is negative for one polarisation and positive for another, and that is the widest of several such stretches. But to count as hyperbolic it has to be larger in size than ε₂ in both, and no such range is 0.05 eV wide. Within that stretch it comes nearest at 6.11 eV, where ε is 0.65 + 2.5i across c and −0.53 + 2.1i along c.", "The remaining notes are on the crystal's structure and ground state.", "Spin–orbit coupling takes the ground state's density of states at the Fermi level from 0.28 to 0.11 per eV per atom."]}, "run_times": {"this_property": ["r²SCAN+rVV10 single point with independent-particle optics (7 atoms, 243 k-points, 121 bands, k·p interpolation between the k-points): 82 s on 4 vCPUs (Intel Xeon)."]}}